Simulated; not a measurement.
{"formula": "PbSO4", "space_group": "Pnma", "property": "relaxed structure and ground state", "method": {"name": "BLYP", "program": "dft", "in_general": "The crystal is relaxed with density functional theory in a plane-wave PAW code, using BLYP, a GGA functional, with spin. DFT starts from a learned potential's guess (PET-MAD or PET-OMat) where that lies near the starting structure, and from the starting structure too where the guess goes far. A few collinear magnetic orders are tried wherever a moment survives, and the relaxation keeps the starting symmetry unless such an order lowers it. All this is at 0 K, for perfectly ordered crystals, without zero-point energy, spin–orbit coupling, a Hubbard U or long-range dispersion forces.", "caveats": ["Spin–orbit coupling, which is left out, may narrow this gap. In our tests on 186 insulators with lead, pooled over methods from PBE and r²SCAN to hybrids and G₀W₀, it took 0.3 eV off the gap in the median, and up to 1.4."]}, "structure": {"cell": {"a": 8.707, "b": 5.672, "c": 7.281}, "sites": [["Pb", "4c", 0.2083, 0.25, 0.1819], ["S", "4c", 0.0645, 0.25, 0.6754], ["O", "4c", 0.191, 0.25, 0.5345], ["O", "4c", 0.409, 0.25, 0.9073], ["O", "8d", 0.083, 0.0325, 0.7951]], "relaxed_in": "BLYP", "starting_structure": "a measured one from the Crystallography Open Database", "before_relaxation": {"space_group": "Pnma", "cell": {"a": 8.48, "b": 5.398, "c": 6.958}, "sites": [["Pb", "4c", 0.1878, 0.25, 0.1672], ["S", "4c", 0.0638, 0.25, 0.6837], ["O", "4c", 0.1928, 0.25, 0.5474], ["O", "4c", 0.4079, 0.25, 0.9047], ["O", "8d", 0.0809, 0.0253, 0.809]]}}, "values": {"volume_Å3_per_atom": 14.98, "density_g_per_cm3": 5.6, "formation_energy_eV_per_atom": -1.364, "band_gap_eV": 3.93, "least_direct_gap_eV": 4.08, "magnetic_order": "none"}, "measured": ["Measured at an unlisted temperature: a = 8.480 Å, b = 5.398 Å and c = 6.958 Å (Antao, American Mineralogist, 2012; COD 9015524). The relaxed volume is 12.9% larger. In the measured cell, the relaxed fractional coordinates put every atom within 0.21 Å of its measured place."], "notes_on_the_results": {"notes": ["Relaxed PbSO₄: space group Pnma, 24 atoms in the primitive cell, 14.98 Å³ per atom, 5.60 g/cm³", "Neighbours: Pb has 6 O (4 at 2.56 to 2.65 and 2 at 3.00 Å) [2 more O at 3.16 Å]. S has 4 O (1 at 1.48, 1 at 1.51 and 2 at 1.52 Å). O1 has 1 S at 1.51 Å and 1 Pb at 2.57 Å (S–O–Pb 136°). O2 has 1 S at 1.48 Å and 1 Pb at 2.65 Å (S–O–Pb 155°). O3 has 1 S at 1.52 Å and 2 Pb at 2.56 and 3.00 Å.", "Formation energy: −1.364 eV per atom, from fcc Pb (space group Fm-3m), orthorhombic S₈ (space group Fddd) and O₂ molecules.", "Magnetism: no moments survive from a start with parallel spins.", "Band gap (BLYP): 3.93 eV, indirect, from a point near k = (0, 0.28, 0) to the zone-boundary point k = (0, 0.5, 0.5). The least direct gap is 4.08 eV, at the zone-boundary point k = (0, 0.5, 0.5). Spin–orbit coupling, which is left out, may narrow this gap. In our tests on 186 insulators with lead, pooled over methods from PBE and r²SCAN to hybrids and G₀W₀, it took 0.3 eV off the gap in the median, and up to 1.4. Here k is in the reciprocal axes of the conventional cell."]}, "run_times": {"this_calculation": ["BLYP single point (24 atoms, 36 k-points, spin-polarised): 44 s on 4 vCPUs (Intel Xeon).", "BLYP relaxation (24 atoms, 36 k-points, 20 steps): 5.5 min on 4 vCPUs (Intel Xeon).", "BLYP relaxation (24 atoms, 120 k-points, 2 steps): 10 s on 16 vCPUs (AMD EPYC).", "BLYP single point with band energies (24 atoms, 24 k-points, bands at 54 k-points): 6 s on 16 vCPUs (AMD EPYC).", "BLYP single point with band energies (24 atoms, 24 k-points, bands at 25 k-points): 36 s on 4 vCPUs (Intel Xeon).", "Together these used 32 vCPU-minutes."]}}